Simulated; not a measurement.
{"formula": "Ti2Co3In", "space_group": "P4/mmm", "property": "optical response and colour of a metal", "method": {"name": "r²SCAN", "program": "dft", "known_error": "In our tests on 21 metals, its reflectance near 633 nm missed the measured one by 4 percentage points in the median, but by 19 to 28 in copper, TiN and AuAl₂, and in an earlier test by 38 in VN."}, "notes": ["The spectrum is that of independent particles, without local fields or spin–orbit coupling. The free electrons' damping isn't calculated, but taken as 0.1 eV. The transitions between bands are smeared by 0.1 eV, and their lifetimes, which would smooth peaks and dips, are left out.", "A reflectance is a flat surface's at normal incidence, and the colour is that of its mirror reflection in daylight. They and ε are means over polarisations. The film is free-standing and has that mean ε, and the sunlight is AM1.5G. The sphere is far smaller than the wavelength, and a value for a range is a mean over photon energy.", "These are the figures of the magnetic order that is given, and can change much with that order. The plasma energy and colour can be far off if the moments are false.", "The lowest plasmon is taken as the first energy at which ε₁ rises through zero with an ε₂ under 2, or under 5 if that zero is sharp. The strongest peak of energy loss can lie far higher. Over 8 eV ε₁ often grazes zero, so the plasmon can be many eV wide, and another zero could have counted. Its energy hasn't been tested against measurement.", "The remaining notes are on the crystal's structure and ground state.", "r²SCAN puts the magnetic metals Cr, Fe and Co too low in energy beside many of their compounds, so one that has been made can seem unstable, most of all where that element is among its competing phases.", "r²SCAN can give a metal moments that are too large, or that the real one lacks, and can choose the wrong order."], "caution": "The crystal's structure or ground state is in some doubt; see the notes after the results.", "structure": {"cell": {"a": 3.037, "c": 9.075}, "sites": [["Ti", "2g", 0, 0, 0.1637], ["Co", "1c", 0.5, 0.5, 0], ["Co", "2h", 0.5, 0.5, 0.3062], ["In", "1b", 0, 0, 0.5]], "relaxed_in": "r²SCAN", "starting_structure": "a calculated one from the Alexandria database"}, "values": {"unscreened_plasma_energy_of_free_electrons_eV": 3.16, "least_unscreened_plasma_energy_over_polarisations_eV": 1.37, "polarisation_of_plasmon_and_onset": "across c", "lowest_plasmon_eV": 14.64, "interband_onset_eV": null, "reflectance_percent": {"450 nm": 52, "550 nm": 51, "633 nm": 54, "650 nm": 53}, "permittivity_at_633_nm": {"ε1": 17, "ε2": 27}, "interband_ε2": {"0.5 eV": 9.0, "0.75 eV": 13, "1 eV": 18, "1.25 eV": 25, "1.5 eV": 20, "2 eV": 28, "3 eV": 28, "5 eV": 9.5}, "colour_CIELAB": {"L*": 77, "a*": 2, "b*": 0, "C*": 2}, "sunlight_absorbed_by_an_opaque_piece_percent": 48, "daylight_through_a_10_nm_film_percent": 17, "width_of_hyperbolic_range_eV": 0.21, "absorption_of_a_small_sphere_in_water_um2_per_um3": {"400 to 700 nm": 7.9, "700 to 1350 nm": 3.3}, "mean_interband_ε2_from_800_to_2500_nm": 18}, "ground_state": {"method": "r²SCAN", "program": "dft", "energy_above_hull_meV_per_atom": 35, "magnetic_order": "ferrimagnetic", "kind_of_order_is_decided_in_this_method": false}, "notes_on_the_results": {"notes": ["The free electrons' plasma energy is 3.16 eV (3.7 across c and 1.4 along c). The plasmon is given for light polarised across c, where the crystal conducts best. That polarisation's ε₁ first rises through zero at 0.68 eV, but with an ε₂ of 17 that is too damped to count as a plasmon. The lowest zero that is sharp, or has little loss, is the plasmon at 14.64 eV.", "Up to 8 eV, the mean ε₂ of the transitions between bands has local peaks of 26 at 1.2 eV, 28 at 2.0 eV and 29 at 3.1 eV. For light polarised across c, the ε₂ of the transitions between bands is already over 1 at 0.3 eV, the lowest energy that is looked at, so no onset is given. A clear window, in which it stays under 1 just above the plasmon, is looked for only where the plasmon lies under 5 eV.", "The absorption of a small sphere of it in water has no strong, clear peak between 0.5 and 5 eV, but rises to 58 μm² per μm³ by 5 eV. The sphere's plasmon needs ε₁ near −3.5 and a small ε₂.", "From 0.32 eV to 0.53 eV the crystal is hyperbolic: ε₁ is negative for one polarisation and positive for another, and in both larger in size than ε₂. The loss matters least at 0.41 eV, where ε is −54 + 28i across c and 25 + 13i along c. Its lower end is set by the positive ε₁, and just beyond it ε is 18 + 19i along c. Its upper end is set by the negative ε₁, and just beyond it ε is −17 + 18i across c.", "The remaining notes are on the crystal's structure and ground state.", "Another structure of this formula, one built by analogy with a form of Ti₂Co₃Ga, in space group P-3m1, lies 23 meV per atom below the crystal.", "The magnetic order is undecided, since the lowest states are too close to rank with confidence."]}, "run_times": {"this_property": ["r²SCAN single point with independent-particle optics (6 atoms, 1,024 k-points, 97 bands, k·p interpolation between the k-points, spin-polarised): 2.1 min on 4 vCPUs (Intel Xeon)."]}}